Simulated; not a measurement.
{"formula": "CoRh4ZnGa2", "space_group": "P4/mmm", "property": "Bader charges", "method": {"name": "r²SCAN, with Bader's analysis of the density", "program": "our DFT code", "known_error": "In our tests on over 100 crystals, our DFT code's and VASP's mean charges of an element differed by 0.01 e in the median, and by about 0.3 e at most, in perchlorates, where our DFT code's match a calculation with all the electrons."}, "notes": ["A Bader charge is not an oxidation state: in a salt it's usually smaller, and in an alloy it also counts how the atoms share the space.", "Our own script averages the atoms' charges, and gives any maximum of the density on a bond between two like atoms of a non-metal or metalloid to those atoms.", "Electrons between the atoms, as in an electride, count as an atom's unless the density has a maximum there.", "The remaining notes are on the crystal's structure and ground state.", "r²SCAN puts the magnetic metals Cr, Fe and Co too low in energy beside many of their compounds, so one that has been made can seem unstable, most of all where that element is among its competing phases.", "r²SCAN can give a metal moments that are too large, or that the real one lacks, and can choose the wrong order."], "structure": {"cell": {"a": 4.228, "c": 5.936}, "sites": [["Co", "1a", 0, 0, 0], ["Rh", "4i", 0, 0.5, 0.2477], ["Zn", "1d", 0.5, 0.5, 0.5], ["Ga", "1b", 0, 0, 0.5], ["Ga", "1c", 0.5, 0.5, 0]], "relaxed_in": "r²SCAN", "starting_structure": "a calculated one from the Open Quantum Materials Database"}, "values": {"mean_charges_e": {"Co": 0.52, "Rh": -0.57, "Zn": 0.51, "Ga": 0.62}, "mean_basin_volumes_Å3": {"Co": 10.2, "Rh": 16.0, "Zn": 10.2, "Ga": 10.9}}, "ground_state": {"method": "r²SCAN", "program": "our DFT code", "energy_above_hull_meV_per_atom": 18, "magnetic_order": "ferromagnetic"}, "run_times": {"this_property": ["Our DFT code, r²SCAN single point with Bader charges (8 atoms, 1,152 k-points, spin-polarised): 31 s on 16 vCPUs (AMD EPYC)."]}}